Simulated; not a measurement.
{"formula": "LaMnF5", "space_group": "C2/c", "property": "effective masses", "method": {"name": "r²SCAN+U without spin–orbit coupling or phonons, as the bare bands' conductivity masses, averaged over each edge's carriers at 300 K", "program": "The DFT code and BoltzTraP2 26.3.1"}, "notes": ["A carrier's mass is the harmonic mean over directions.", "The distance to the next band is the least at one k-point, among the states within 0.1 eV of the edge.", "The moments are held in their order, which a real crystal may have lost at 300 K. Another order, even of nearly the same energy, can halve or double a heavy mass.", "Values are capped at 50 mₑ. A heavier mass is only rough, and the interpolation's noise can make it far too light.", "These masses can depend strongly on the U, and with the same U two codes differed by a quarter in one of our tests. Real carriers in such a crystal may hop as small polarons, which are left out.", "Coordinates of k are in the reciprocal axes of the conventional cell.", "The remaining notes are on the crystal's structure and ground state.", "In our tests on five chlorides and bromides, the gap in r²SCAN with a U was up to 1.5 eV too narrow. We have tested no fluoride, whose gap may be several eV too narrow.", "r²SCAN+U can choose the wrong magnetic order, or give one to a crystal that really has none."], "caution": "Some of these results are doubtful; see the notes after them.", "values": {"electron_mass_mₑ": 40, "electron_masses_by_direction_mₑ": {"along c": 20, "along b": "over 50", "normal to the bc plane": "over 50"}, "electron_density_of_states_mass_mₑ": 14, "effective_density_of_conduction_states_at_300_K_per_cm3": 1.4e+21, "conduction_bottom_at": "Γ", "distance_to_the_next_conduction_band_of_its_spin_eV": 0.0, "hole_mass_mₑ": 30, "hole_masses_by_direction_mₑ": {"along b": 13, "at 19° from c": "over 50", "at 19° from the normal to the bc plane": "over 50"}, "hole_density_of_states_mass_mₑ": 21, "effective_density_of_valence_states_at_300_K_per_cm3": 2.4e+21, "valence_top_at": "zone-boundary point k = (0.5, 0.5, −0.5)", "distance_to_the_next_valence_band_of_its_spin_eV": 0.47}, "structure": {"cell": {"a": 9.526, "b": 6.965, "c": 8.054, "beta": 114.9}, "sites": [["La", "4e", 0, 0.4469, 0.25], ["Mn", "4a", 0, 0, 0], ["F", "4e", 0, 0.1003, 0.25], ["F", "8f", 0.0074, 0.3095, 0.9677], ["F", "8f", 0.2375, 0.0198, 0.6216]], "relaxed_in": "r²SCAN+U (U = 1.7 eV on Mn)", "starting_structure": "a guess, made by putting other elements into a known structure and scaling its cell"}, "ground_state": {"method": "r²SCAN+U", "program": "dft", "energy_above_hull_meV_per_atom": 102, "magnetic_order": "antiferromagnetic"}, "notes_on_the_results": {"notes": ["Electrons, whose edge lies at Γ: 20.3 mₑ along c, 73 along b and 80 normal to the bc plane, with a harmonic mean of 39.8. Their density-of-states mass, with all bands and valleys, is 14.4 mₑ. At the edge's own wavevector, the next band of its spin lies 0.05 eV higher. Among the states within 0.1 eV of the edge, that vertical distance falls to zero.", "Holes, whose edge lies at the zone-boundary point k = (0.5, 0.5, −0.5): 13.2 mₑ along b, 61 at 19° from c and 110 at 19° from the normal to the bc plane, with a harmonic mean of 29.6. Their density-of-states mass, with all bands and valleys, is 20.9 mₑ. At the edge's own wavevector, the next band of its spin lies 0.48 eV lower. Among the states within 0.1 eV of the edge, that vertical distance falls to about 0.47 eV.", "The interpolation failed our checks on a uniform k-mesh of 245 points, so these masses are from one of 576, with any finer points near the band edges."], "on_the_method": {"known_error": "We have no test on magnets or on bands as narrow as its electrons' and holes', whose masses depend strongly on the functional and the U, and whose real carriers often hop as small polarons."}}, "run_times": {"this_property": ["r²SCAN+U single point with band energies, 11 runs (14 atoms, 180 k-points, spin-polarised): from 19 s (bands at 7 k-points) to 79 s (bands at 401 k-points) on 16 vCPUs (AMD EPYC), summing to 9.5 min.", "BoltzTraP2, band interpolation and Boltzmann transport (14 atoms, 34 bands, 229 irreducible k-points): 21 s on 4 vCPUs (AMD EPYC).", "BoltzTraP2, band interpolation and Boltzmann transport (14 atoms, 34 bands, 1,573 irreducible k-points): 54 s on 32 vCPUs (AMD EPYC).", "Together these used 3.0 vCPU-hours."]}}